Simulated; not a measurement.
{"title": "Electromigration: the electrons' wind on Al as it jumps into a vacancy of Al2La", "method": "Plane-wave PAW DFT, at 570 eV with a Fermi–Dirac smearing of 0.1 eV and no spin–orbit coupling, in a cell of 96 sites at the cold lattice. r²SCAN relaxed this named jump's ends, from shaken starts, and its path, by a nudged elastic band of five images that also tried three routes to the side, and searched its start and top for lower electronic states. Other routes through the crystal weren't searched here. On a spline through that band, and with no further relaxation, 11 images (half of them by symmetry) gave self-consistent Hamiltonians on 4×4×4 k-points, which the program projected on s, p and d orbitals on 2×2×2. The highest energy is that of a parabola through the top three. The wind is from our own script, and not from that program. It sets each Hamiltonian into the infinite crystal, solves for the scattered waves at the Fermi level (broadened by 0.06 eV) to all orders, fills them as a current would with one relaxation time for all, and sums their work on the atom and its yielding neighbours. Between images it interpolates the Hamiltonians by a cubic, and takes more points of that wherever the force peaks. PBEsol, RPBE and LAK take the same path, scaled to each one's own volume of the crystal, and start from the same spin state. This is a jump in the bulk, whereas atoms in a thin line mostly move along its boundaries and faces. LAK's energies aren't given.", "our tests": "From cells of 64 sites to ones of 108 or 125, r²SCAN's K changed by 1 to 11% for the own atoms of Al, Cu and Mo, by 9 µΩ·cm (over half of a value near zero) for Rh's, and by 40% for Ni in NiAl. From about 100 sites to twice as many, it changed by 7% for that jump and by 4% for one of Al in CuAl2. Twice as many images changed it by 2% or less for Mn in Cu and Nb in Al3Nb, by 3 and 12 µΩ·cm (17% and nearly all, of values near zero) for Ir in IrAl and Rh in RhSi, and by 6 to 48% for Co in Cu, Rh, Ir, W and Co2Si, whose electronic state seems to switch on the way. A band of 11 images changed it by at most 5% in five crooked jumps, and twice the broadening raised Mo's by 11%. On unrelaxed jumps in PBEsol, a rough second route through the program's own linear response gave the force at the top within about 15% in Cu and Al and 35% in Mo. The single relaxation time is untested, and matters most where electrons and holes nearly cancel.", "lab check": "This method missed its lab check. Against 14 firmly measured effective charges times resistivities, nearly all in noble or simple metals, the main method had the wrong sign in 1 (sodium, whose cold cell distorted), and erred by a factor of 1.7 on average, with a wrong sign counted as tenfold. Against 14 less certain ones it had the wrong sign in 4, and the factor was 3.3. In transition metals its sign was wrong in 3 of 4. Most measurements include the direct force, and laboratories differ severalfold. We found none for Ru, Mo, Rh, Ir, W or a compound.", "host": {"formula": "Al2La", "structure": "C15", "space group": "Fd-3m (227)", "a, b and c in r²SCAN, Å": [8.135, 8.135, 8.135]}, "jump": {"sites": "from the Al site to another", "length, Å": 2.88, "in units of a, b and c": [0.0, 0.25, 0.25], "its path, in r²SCAN": "With its copies this jump leads through the whole crystal."}, "result": {"about": "K is the current's work over the whole jump, divided by the jump's length, the charge e and the current density. It's negative where the atom is pushed along the electrons' flow, towards the anode, and K over the metal's resistivity is the wind's part of this jump's effective charge Z*. The field's direct force isn't in it. An element's measured Z* combines all the jumps that carry it through the crystal, and a solute's also has the flow of vacancies around it.", "the wind's coefficient K, in µΩ·cm, for a current along the jump": {"r²SCAN": -125, "PBEsol": -80, "RPBE": -112, "LAK": -173}, "K with the Fermi level 0.05 eV lower and higher, in r²SCAN": [-111, -145], "direction": "As calculated, with the current along the jump, the wind pushes it along the electrons' flow in each method, and their range is 76% of their mean. K's real sign may be the opposite, since this method often had the wrong sign against the few, uncertain measurements in transition metals. This record's doubts may reach the sign too.", "the size of its mean force at 10 MA/cm², in r²SCAN, eV/µm": 0.12, "the highest energy over the start, with no current, eV": {"r²SCAN": 0.93, "PBEsol": 0.86, "RPBE": 0.81}, "rates": {"about": "The common logarithm of (kT/h) exp(−E/kT), per second, for this jump once the vacancy is there, with the highest energy as E. The prefactor is assumed, so it may be a power of ten or two off. In our tests, larger cells changed such barriers by up to 7%, or by up to about 2.5 powers of ten at 105 °C.", "105 °C": {"r²SCAN": 0.5, "PBEsol": 1.4, "RPBE": 2.1}, "400 °C": {"r²SCAN": 6.2, "PBEsol": 6.7, "RPBE": 7.1}}}, "along the path, in r²SCAN": {"the atom's progress along the jump at each image, Å": [-0.04, 0.23, 0.52, 0.82, 1.13, 1.44, 1.74, 2.05, 2.36, 2.64, 2.91], "energy at each image, eV": [0.0, 0.1, 0.35, 0.64, 0.85, 0.92, 0.85, 0.64, 0.35, 0.1, 0.0], "K in each stretch between images, µΩ·cm": [42, -11, -116, -220, -275, -276, -219, -116, -11, 42], "its nearest atoms in r²SCAN, Å": {"at the start": ["2 Al at 2.83", "1 Al at 2.84", "2 Al at 2.90", "2 La at 3.33", "2 La at 3.38", "1 La at 3.39"], "at the top": ["2 Al at 2.61"]}, "the whole defect's resistivity, µΩ·cm per at.%": {"by our script, with Ziman's formula, along the jump": {"at the start": 28.2, "at the middle image": 36.5}, "at the start, as a mean over directions": {"by that formula": 28.2, "by the program's own solver, in r²SCAN": 29.3}}}, "doubts": ["Some of these results are doubtful; see the notes after them."], "series": ["The electrons' wind on the host atoms in conductors for wiring"], "structures, in r²SCAN": {"crystal": {"primitive vectors, Å": [[0.0, 4.0677, 4.0677], [4.0677, 0.0, 4.0677], [4.0677, 4.0677, 0.0]], "atoms, Å": ["La 0 0 0", "La 2.0338 2.0338 2.0338", "Al 5.0846 5.0846 5.0846", "Al 5.0846 3.0508 3.0508", "Al 3.0508 5.0846 3.0508", "Al 3.0508 3.0508 5.0846"], "supercell, in primitive vectors": [[1, 1, 1], [-1, 3, -1], [-1, -1, 3]]}, "the jump's two sites, Å": [[5.0846, 5.0846, 5.0846], [5.0846, 7.1184, 7.1184]], "the atom and its nearest at the start, from its first site": ["Al 0.058 -0.024 -0.026", "Al 2.062 1.977 -0.027", "Al 2.061 -0.026 1.976", "Al 0.004 -2.032 -2.033", "Al -2.033 -0.008 -2.032", "Al -2.034 -2.031 -0.008", "La 1.012 1.024 -3.039", "La 1.012 -3.039 1.022", "La 3.099 -1.064 -1.064", "La -1.001 3.036 -1.011", "La -1.001 -1.01 3.036", "La -3.045 1.031 1.031", "Al 4.068 2.031 -2.034", "Al 2.021 -2.033 -4.081", "Al 2.021 -4.081 -2.033", "Al 4.068 -2.034 2.032", "Al 2.045 4.069 -2.032", "Al 2.043 -2.032 4.069", "Al -2.032 2.037 -4.053", "Al -2.032 -4.053 2.036"], "the atom and its nearest at the top, from its first site": ["Al 0.058 1.021 1.021", "Al 2.185 2.083 -0.052", "Al 2.184 -0.052 2.085", "La -1.048 -1.081 3.113", "La -1.045 3.113 -1.081", "La -3.14 1.019 1.02", "Al -2.054 4.06 2.054", "Al -2.055 2.054 4.06", "Al -2.056 -0.019 -2.024", "Al -2.056 -2.024 -0.02", "La 1 1.018 5.038", "La 1.001 5.038 1.018", "La 1 -3.001 1.015", "La 1.001 1.016 -3.002", "La 3.074 3.049 3.048", "La 3.077 -1.017 -1.017", "Al -0.044 4.082 4.082", "Al -0.044 -2.047 -2.048", "Al 2.058 -2.055 4.089", "Al 2.059 4.089 -2.056", "La 5.125 1.018 1.018"]}, "notes_on_the_results": {"doubts": ["In PBEsol and RPBE an image's Hamiltonian is unconverged, weakly projected, or over 0.04 eV from its run's levels."]}, "run_times": ["r²SCAN relaxation of the perfect crystal (6 atoms): 13 s on 8 vCPUs (AMD EPYC).", "r²SCAN relaxations and nudged elastic band in the DFT code (95 atoms): 2,619 s on 16 vCPUs (AMD EPYC).", "r²SCAN single points along a jump, with their models in local orbitals, in the DFT code (95 atoms): 3,081 s on 16 vCPUs (AMD EPYC).", "PBEsol stresses of the perfect crystal, for its volume, in the DFT code (6 atoms): 17 s on 8 vCPUs (AMD EPYC).", "PBEsol single points along a jump, with their models in local orbitals, in the DFT code (95 atoms): 3,212 s on 16 vCPUs (Intel Xeon).", "RPBE stresses of the perfect crystal, for its volume, in the DFT code (6 atoms): 27 s on 8 vCPUs (Intel Xeon).", "RPBE single points along a jump, with their models in local orbitals, in the DFT code (95 atoms): 2,622 s on 16 vCPUs (Intel Xeon).", "LAK stresses of the perfect crystal, for its volume, in the DFT code (6 atoms): 20 s on 8 vCPUs (Intel Xeon).", "LAK single points along a jump, with their models in local orbitals, in the DFT code (95 atoms): 4,439 s on 16 vCPUs (AMD EPYC 9755).", "r²SCAN residual resistivity in the DFT code (95 atoms): 239 s on 16 vCPUs (AMD EPYC)."]}